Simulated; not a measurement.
{"formula": "Tl2UTe2O8", "space_group": "P-1", "property": "band gap", "method": {"name": "HSE06, without phonons or spin–orbit coupling, but for the values that name the coupling", "program": "dft"}, "notes": ["The change that spin–orbit coupling makes to the gap is from HSE06 made self-consistent with it.", "Coordinates of k are in the reciprocal axes of the conventional cell."], "structure": {"cell": {"a": 7.519, "b": 8.006, "c": 9.091, "alpha": 92.62, "beta": 108.17, "gamma": 108.26}, "sites": [["Tl", "2i", 0.0343, 0.413, 0.182], ["Tl", "2i", 0.2891, 0.4329, 0.5954], ["U", "2i", 0.1138, 0.9383, 0.2136], ["Te", "2i", 0.3344, 0.9063, 0.6327], ["Te", "2i", 0.3934, 0.287, 0.9832], ["O", "2i", 0.0113, 0.0821, 0.2983], ["O", "2i", 0.1643, 0.7885, 0.4316], ["O", "2i", 0.1718, 0.1404, 0.0461], ["O", "2i", 0.1811, 0.2997, 0.8098], ["O", "2i", 0.2184, 0.8016, 0.1247], ["O", "2i", 0.284, 0.7128, 0.7385], ["O", "2i", 0.4223, 0.1094, 0.377], ["O", "2i", 0.4279, 0.493, 0.1145]], "relaxed_in": "r²SCAN", "starting_structure": "a measured one from the Crystallography Open Database"}, "values": {"band_gap_eV": 3.28, "gap_type": "indirect, but nearly direct", "valence_top_at": "zone-boundary point k = (0.5, 0, 0)", "conduction_bottom_at": "zone-boundary point k = (0, 0.5, 0)", "least_direct_gap_eV": 3.3, "least_direct_gap_at": "zone-boundary point k = (0.5, 0, 0)", "band_gap_with_spin_orbit_eV": 3.13, "least_direct_gap_with_spin_orbit_eV": 3.15}, "ground_state": {"method": "r²SCAN", "program": "dft", "energy_above_hull_meV_per_atom": 0, "band_gap_eV": 1.98, "band_gap_with_spin_orbit_eV": 1.84, "magnetic_order": "none"}, "notes_on_the_results": {"notes": ["A uranyl group also absorbs light from about 2.5 eV (Skrodzki et al., 2018, Sci. Rep. 8, 11629), by an excitation within the group, which a band gap leaves out."]}, "run_times": {"this_property": ["HSE06 single point with band energies (26 atoms, 3×3×3 k-mesh, bands at 9 k-points): 5.6 min on 32 vCPUs (AMD EPYC).", "HSE06 single point with band energies (26 atoms, 12 k-points, bands at 3 k-points): 3.5 min on 16 vCPUs (AMD EPYC).", "HSE06+SOC single point with band energies (26 atoms, 12 k-points, bands at 3 k-points): 19 min on 32 vCPUs (AMD EPYC).", "Together these used 14 vCPU-hours."]}}